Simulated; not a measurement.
{"formula": "AuGaBr5", "space_group": "C2/c", "property": "electric field gradients and quadrupole couplings", "method": {"name": "r²SCAN+rVV10", "program": "dft", "known_error": "These runs use's own PAW data, which differ from the ground state's."}, "notes": ["The gradients are for atoms at rest. Vzz is the tensor's principal value of largest size. A coupling is the size of eQVzz/h, for the isotope's tabulated quadrupole moment Q (Stone, IAEA, INDC(NDS)-0833, 2021). A site's number counts its element's sites in the structure's order.", "Spin–orbit coupling is left out, which can move the gradients at and beside Au. In our tests it moved some heavy elements' by next to nothing, and Bi's in Bi₂Se₃ by over half."], "caution": "Some of these results are doubtful; see the notes after them.", "structure": {"cell": {"a": 9.412, "b": 10.575, "c": 10.431, "beta": 122.96}, "sites": [["Au", "4a", 0, 0, 0], ["Ga", "4e", 0, 0.4395, 0.25], ["Br", "4e", 0, 0.9636, 0.25], ["Br", "8f", -0.0338, 0.3276, 0.0489], ["Br", "8f", 0.2181, 0.398, 0.8502]], "relaxed_in": "r²SCAN+rVV10", "starting_structure": "a calculated one from the Alexandria database"}, "values": {"sites": {"Au": {"Vzz_1e21_V_per_m2": -12.4, "asymmetry": 0.97, "isotope": "197Au", "quadrupole_coupling_size_MHz": 164, "highest_NQR_line_MHz": 94.2}, "Ga": {"Vzz_1e21_V_per_m2": 7.66, "asymmetry": 0.94, "isotope": "69Ga", "quadrupole_coupling_size_MHz": 31.7, "highest_NQR_line_MHz": 18.0}, "Br1": {"Vzz_1e21_V_per_m2": 69.4, "asymmetry": 0.13, "isotope": "79Br", "quadrupole_coupling_size_MHz": 518, "highest_NQR_line_MHz": 260}, "Br2": {"Vzz_1e21_V_per_m2": 45.4, "asymmetry": 0.05, "isotope": "79Br", "quadrupole_coupling_size_MHz": 339, "highest_NQR_line_MHz": 170}, "Br3": {"Vzz_1e21_V_per_m2": -43.9, "asymmetry": 0.66, "isotope": "79Br", "quadrupole_coupling_size_MHz": 328, "highest_NQR_line_MHz": 176}}}, "ground_state": {"method": "r²SCAN+rVV10", "program": "dft", "energy_above_hull_meV_per_atom": 47, "magnetic_order": "none"}, "notes_on_the_results": {"notes": ["By Löwdin's projections in the DFT code, Au's d orbitals hold 9.54 electrons, and dxy + dx²−y² − (dxz + dyz)/2 − dz² is +0.20, with z along the axis of Vzz. These counts move charge from anions to cations, so they compare only between sites with like neighbours, and to about 0.03 electron. A positive imbalance makes Vzz more positive, but uneven p orbitals, which aren't counted, often outweigh it.", "The gradient at Au is less sure than the known error says. Those of linear gold(I) were 11 to 38% too small, and those of square-planar gold(III) up to 1.9 mm/s off, most of all where the measured one is near zero.", "At Ga, Br1, Br2 and Br3, a coarser mesh of k-points may change the gradient by up to a quarter, or by 0.04 × 10²¹ V/m² where it is small.", "Where the asymmetry is near 1, Vzz's sign and axis say little.", "The remaining notes are on the crystal's structure and ground state.", "The crystal's relaxation moved far from the starting structure.", "The ground state's bands, in r²SCAN+rVV10, touch or overlap only slightly, and that functional can close a real gap."]}, "run_times": {"this_property": ["r²SCAN+rVV10 single point with electric field gradients (14 atoms, 432 k-points): 83 s on 4 vCPUs (Intel Xeon).", "r²SCAN+rVV10 single point with electric field gradients on a coarser k-mesh as a check (14 atoms, 245 k-points): 87 s on 4 vCPUs (Intel Xeon).", "r²SCAN+rVV10 single point (14 atoms, 245 k-points): 25 s on 16 vCPUs (Intel Xeon).", "Together these used 18 vCPU-minutes."]}}